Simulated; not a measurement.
{"formula": "Zr7Bi", "space_group": "Fm-3m", "property": "Bader charges", "method": {"name": "r²SCAN, with Bader's analysis of an all-electron density by linearised augmented plane waves (LAPW), on the structure that was relaxed by PAW", "program": "The DFT code, after a first analysis in the DFT code", "known_error": "LAPW is used since a first analysis by PAW showed a very flat density between the atoms. There a small change of the density can create, remove or multiply the electrons outside the atoms, and the DFT code warns that even a small error or strain can change an atom's charge by over 1 e. We give no figure for LAPW's own error, and these values are for one functional, one volume and one k-mesh, and for its default basis. A larger basis can still change or remove a faint maximum."}, "notes": ["Sites are numbered by element in the order of the structure's list, and are given only where an element's atoms differ by 0.05 e or more.", "A Bader charge is not an oxidation state: in a salt it's usually smaller, and in an alloy it also counts how the atoms share the space.", "Our own script averages the atoms' charges, and gives any maximum of the density on a bond between two like atoms of a non-metal or metalloid to those atoms.", "Electrons between the atoms, as in an electride, count as an atom's unless the density has a maximum there.", "The values leave out spin–orbit coupling."], "structure": {"cell": {"a": 9.043}, "sites": [["Zr", "4a", 0, 0, 0], ["Zr", "24d", 0, 0.25, 0.25], ["Bi", "4b", 0.5, 0.5, 0.5]], "relaxed_in": "r²SCAN", "starting_structure": "a calculated one from the Alexandria database"}, "values": {"mean_charges_e": {"Zr": 0.21, "Bi": -1.47}, "charges_of_unlike_sites_e": {"Zr1": 0.0, "Zr2": 0.25}, "mean_basin_volumes_Å3": {"Zr": 21.9, "Bi": 31.2}, "electrons_outside_the_atoms_per_formula_unit": 0.02}, "ground_state": {"method": "r²SCAN", "program": "dft", "energy_above_hull_meV_per_atom": 59, "magnetic_order": "none"}, "notes_on_the_results": {"notes": ["The density has maxima away from the nuclei, whose 0.02 electrons per formula unit belong to no atom.", "Those maxima are faint: on the way to a nearby nucleus the density falls by at most 0.0037%. The charges of a formula unit's atoms add up to the electrons outside the atoms, and so depend on them too.", "A run by PAW on the same build, with a cutoff of 700 eV, has 0.02 electrons per formula unit outside the atoms, and the same charges within 0.01 e."]}, "run_times": {"this_property": ["r²SCAN single point with Bader charges (8 atoms, 8×8×8 k-mesh): 20 s on 4 vCPUs (AMD EPYC).", "r²SCAN all-electron LAPW single point with Bader charges (8 atoms, 8×8×8 k-mesh): 47 s on 4 vCPUs (Intel Xeon).", "r²SCAN single point with Bader charges (8 atoms, 8×8×8 k-mesh, 700 eV cutoff): 15 s on 4 vCPUs (Intel Xeon).", "Together these used 5.5 vCPU-minutes."]}}